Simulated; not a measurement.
{"title": "HF splitting its H–F bond over ZnF₂ and O, with H₂O as the proton's relay, on fluorinated wurtzite ZnO(10-10), with 11.9 F per nm²", "sort": "a cation's further halogenation", "process": "chemical etching, by neutral molecules or atoms in a vacuum, with no ions, light or solvent", "equation": "*ZnF₂ + *O + HF(g) + H₂O(g) → *ZnF₂–F + *O–H + H₂O(g), where F145 is shared with Zn136", "notation": "A star marks an atom that is bound to the rest of the solid, a dot a dangling bond, and (g) one molecule or atom in the gas. A cation is written with every halogen that touches it, shared ones included, and without its other anions, so that isn't its valence.", "surface": "fluorinated wurtzite ZnO(10-10), with 11.9 F per nm².", "molecules": ["HF, hydrogen fluoride", "H₂O, water"], "series": [{"series": "A molecule parts over two of the surface's atoms (the etchant: HF; the surface: fluorinated wurtzite ZnO(10-10), with 11.9 F per nm²; the site: 1; the cation's halogens: F₂; the atoms to which its halves are drawn: Zn and O)", "what_changes": "the proton's relay", "here": "H₂O"}, {"series": "A molecule parts over two of the surface's atoms (the etchant: HF; the proton's relay: H₂O; the cation's halogens: F₂; the atoms to which its halves are drawn: a cation and O)", "what_changes": "the surface and its site", "here": "fluorinated wurtzite ZnO(10-10), with 11.9 F per nm²; site 1, Zn and O"}], "method": {"slab": "The slab was cut from the bulk crystal, with 4 bilayers, of which the lowest 2 are held. Some of the top layer's O were each exchanged for two F, at places that were sought with the learned potential PET-MAD and ranked in r²SCAN+rVV10. That layer is an oxyfluoride, with about a quarter of the F below the surface. Its back has the same ending, which is held too. For this record DFT relaxed all but the 72 held atoms of the slab's 144 (Zn₆₄O₄₈F₃₂), in a periodic cell of 12.90 by 10.39 Å at 90° (1.34 nm²) that is 27.5 Å high. The cell's sides and the held atoms' places were set beforehand, with our DFT code, another plane-wave PAW code.", "dft": "Plane-wave PAW DFT in VASP 6.6.1, with a cutoff of 500 eV, the Γ point alone, Gaussian smearing of 0.01 eV and a dipole correction. Each gas is one molecule in a box, at the same cutoff. The PAW datasets are VASP's F_GW_new, H_GW, O_GW_new and Zn_GW, whose projectors are applied in real space on slabs. Structures were converged on r²SCAN+rVV10's own forces, to 0.03 eV/Å unless a doubt says otherwise, by our optimiser, in which a learned potential only chooses the next point. Each energy is then a single point from a fresh start, with its total moment held at a whole number. Where a closed shell on a slab had orbitals that polarise easily, or a narrow gap, a start with opposed moments was tried too, and a triplet if that won, if the gap was narrow or, in r²SCAN+rVV10, if one atom had filled and empty levels close together. A molecule with a small gap was tried at other total moments. Other methods began from r²SCAN+rVV10's moments, and on a slab kept an open shell's total. The lowest state is given, and that search can miss a lower one. The values in HSE06-D3(BJ), rev-vdW-DF2 and RPBE are such single points on r²SCAN+rVV10's structures, and not those methods' own minima or saddles. RPBE has no dispersion term, so can put a state that dispersion binds, as it does a large adsorbed molecule, far too high. Short launches in RPBE start each run, seed its spins, and print the charges of r²SCAN+rVV10's orbitals, which they then hold still. Their energies and forces, of which VASP can warn, aren't used. HSE06's exact exchange is on VASP's coarser grid (PRECFOCK = Fast), which by an estimate puts about 1% of such cases off by 0.02 to 0.05 eV, or over 10% of a small value.", "search": "Paths were searched with the potential PET-MAD (PET-MAD-S 1.6, learned from r²SCAN without spin), with D3(BJ) added. From 3 choices of reacting atoms it relaxed 163 poses with the bonds half made, tried to climb from 26 of them to saddles, and drove the bonds from 16 other starts, and found 39 paths, repeats included. The choices were of these sorts: over two bonded atoms; over two atoms that aren't bonded. 8 of the lowest paths were then tried in DFT. The record gives one that runs downhill from the gas if there is one, and otherwise the lowest, preferring those without side reactions. Each saddle has a negative curvature in DFT, and was followed down on both sides. A lower path, or another reaction altogether, may exist. Any barrier between the gas and the path's start wasn't searched for in DFT. Beside those counts, a second search from 40 new starts, with another learned potential, offered DFT two further paths. The lowest product was also sought by a second search, from new starts. DFT also relaxed an adsorbed form that an earlier search had met on this surface, for this step or another. That gave the adsorbed complex.", "zero_point_terms": "They are harmonic, from the vibrations of 14 atoms at and around the reacting bonds, with all the others held. DFT's are from central differences of 0.03 Å, which soften the turning of an X–H, so that a free H₂'s or HF's reads up to about 200i cm⁻¹. "}, "known_errors": ["This sort of step hasn't been checked against measurements. Where 17 saddles from the same search were set against experiments, mostly for small molecules on silicon and metals, r²SCAN+rVV10's energy from the gas was off by 0.38 eV on average (70% of their mean size), and too low in 16. These checks, and any counts of repeated searches, are from calculations in our DFT code, another code. The quickest 26 of 28 steps that were searched afresh in both codes had the same sort of outcome, though in one a search found only a part of the path. Their r²SCAN+rVV10 barriers and other energies differed by a mean 0.018 eV (under 2%), and by at most 0.05 eV but for two reaction energies (0.13 and 0.28 eV), whose searches probably found different products. The other 2 weren't compared.", "In a random 44 steps with a whole barrier, a harder search from another seed moved that by a mean 0.04 eV (3%), and lowered no highest saddle by over 0.05 eV, but in two it found only a barrier 0.3 or 0.5 eV (5 or 48%) higher. Of eight with a partial or stray path, it lowered one by 1.05 eV (75% of those barriers' mean). Of 11 with no barrier, it gave a saddle in one. ", "Energies are electronic ones, extrapolated to no smearing, with no zero-point, thermal or entropy terms and no spin–orbit coupling. They hold for this slab and coverage, and the slab's size wasn't varied for this case."], "doubts": ["Some of these results are doubtful; see the notes after them."], "reacting_bonds": {"mechanism_searched": "The molecule's F goes to Zn. Its H goes to O. The proton goes by way of H₂O, which takes it and gives up one of its own.", "site_and_mechanism": "over two atoms that aren't bonded", "bonds_to_form": ["Zn133–F145", "O147–H146", "O127–H148"], "bonds_to_break": ["F145–H146", "O147–H148"]}, "outcome": "One saddle was found on the path. The step's largest rise is from the adsorbed complex to the products apart.", "values": [{"quantity": "barrier, for a later part of the step", "definition": "The energy of the saddle less that of the adsorbed complex. The path itself starts 0.39 eV above the latter, and no barrier between those two was calculated.", "eV": {"r²SCAN+rVV10": 0.43, "HSE06-D3(BJ)": 0.35, "rev-vdW-DF2": 0.3, "RPBE": 0.04}, "agreement": "The slab's 3 methods with dispersion span 0.13 eV, or 30% of r²SCAN+rVV10's value.", "zero_point_term_to_add_eV": {"r²SCAN+rVV10": -0.06}}, {"quantity": "saddle's energy from the gas, for a later part of the step", "definition": "The energy of the saddle less that of the reactants apart. It's negative where the saddle lies below the gas's level.", "eV": {"r²SCAN+rVV10": -1.24, "HSE06-D3(BJ)": -0.97, "rev-vdW-DF2": -1.0, "RPBE": -0.25}, "agreement": "The slab's 3 methods with dispersion agree on the sign, and span 0.27 eV, or 22% of r²SCAN+rVV10's value. RPBE, without dispersion, has the same sign as r²SCAN+rVV10.", "zero_point_term_to_add_eV": {"r²SCAN+rVV10": 0.11}}, {"quantity": "reverse barrier, for a part of the step", "definition": "The energy of the saddle less that of the path's end.", "eV": {"r²SCAN+rVV10": 0.2, "HSE06-D3(BJ)": 0.23, "rev-vdW-DF2": 0.17, "RPBE": 0.19}, "agreement": "The slab's 3 methods with dispersion span 0.06 eV, or 30% of r²SCAN+rVV10's value.", "zero_point_term_to_add_eV": {"r²SCAN+rVV10": -0.09}}, {"quantity": "largest rise", "definition": "Each method's own largest rise from one state to a later one, between the reactants and the products, among the states that it calculated. In r²SCAN+rVV10 it's from the adsorbed complex to the products apart. In r²SCAN+rVV10 its surface after the step lies 0.20 eV above the lowest product found, so a better way to the gas may need up to that much less.", "eV": {"r²SCAN+rVV10": 0.67, "HSE06-D3(BJ)": 0.35, "rev-vdW-DF2": 0.38, "RPBE": 0.04}, "agreement": "The slab's 3 methods with dispersion span 0.32 eV, or 48% of r²SCAN+rVV10's value.", "zero_point_term_to_add_eV": {"r²SCAN+rVV10": -0.08}}, {"quantity": "adsorption energy", "definition": "The energy of the adsorbed complex less that of the reactants apart. It's negative where the gas binds, before it reacts. Only places near the reacting sites were searched.", "eV": {"r²SCAN+rVV10": -1.66, "HSE06-D3(BJ)": -1.32, "rev-vdW-DF2": -1.3, "RPBE": -0.29}, "agreement": "The slab's 3 methods with dispersion agree on the sign, and span 0.36 eV, or 22% of r²SCAN+rVV10's value. RPBE, without dispersion, has the same sign as r²SCAN+rVV10.", "zero_point_term_to_add_eV": {"r²SCAN+rVV10": 0.18}}, {"quantity": "reaction energy", "definition": "The energy of the products apart less that of the reactants apart. It's negative where the step releases energy. The surface after was relaxed from this path's end, and may not be in its lowest form.", "eV": {"r²SCAN+rVV10": -0.99, "HSE06-D3(BJ)": -1.04, "rev-vdW-DF2": -0.91, "RPBE": -0.95}, "agreement": "The slab's 3 methods with dispersion agree on the sign, and span 0.13 eV, or 13% of r²SCAN+rVV10's value. RPBE, without dispersion, has the same sign as r²SCAN+rVV10.", "zero_point_term_to_add_eV": {"r²SCAN+rVV10": 0.09}}, {"quantity": "reaction energy to the lowest product found"}, {"quantity": "reaction energy before anything leaves", "definition": "The energy of the path's end less that of the reactants apart.", "eV": {"r²SCAN+rVV10": -1.44, "HSE06-D3(BJ)": -1.2, "rev-vdW-DF2": -1.17, "RPBE": -0.45}, "agreement": "The slab's 3 methods with dispersion agree on the sign, and span 0.27 eV, or 19% of r²SCAN+rVV10's value. RPBE, without dispersion, has the same sign as r²SCAN+rVV10.", "zero_point_term_to_add_eV": {"r²SCAN+rVV10": 0.2}}, {"quantity": "desorption energy of what leaves", "definition": "The energy of the products apart less that of the path's end. It includes the surface's relaxation afterwards, and no barrier to it was searched for. In r²SCAN+rVV10 its surface after the step lies 0.20 eV above the lowest product found, so a better way to the gas may need up to that much less.", "eV": {"r²SCAN+rVV10": 0.45, "HSE06-D3(BJ)": 0.16, "rev-vdW-DF2": 0.25, "RPBE": -0.5}, "agreement": "The slab's 3 methods with dispersion agree on the sign, and span 0.29 eV, or 64% of r²SCAN+rVV10's value. RPBE, without dispersion, has the opposite sign to r²SCAN+rVV10.", "zero_point_term_to_add_eV": {"r²SCAN+rVV10": -0.11}}], "notes": ["No rate is given, since the barrier or the vibrations that were calculated don't support one."], "states": {"about": "All of these are r²SCAN+rVV10's, unless a key names another method. An atom's number is its place in the cell, and a bonded neighbour is any atom within about 1.3 times the sum of the covalent radii, which at a saddle can be a mere contact. Energies count from the surface before the step, with any arriving gas far away. An imaginary wavenumber is from DFT's curvature along a direction that the optimiser's model gave, so its size is roughly a lower limit. Stiff vibrations are the harmonic ones above 1300 cm⁻¹, of the atoms around the reacting bonds alone. A slab's gap and edges are those of the whole thin slab at its k-points, surface states and underside included, so they aren't the material's own. Where a molecule has no bound empty level, its LUMO is a state of its box. The dipole is the whole cell's, and is positive where its positive end is on top. Bader's charges are from VASP's smooth valence density, in basins that critic2 found, and in tests lay up to 0.23 e from those of our DFT code (about 6% of Si's, and 10% of H's). ", "in_order": [{"state": "the surface before the step", "is": "a minimum", "bonded_neighbours_Å": {"O127": "Zn111 1.84, Zn113 1.88, Zn136 1.91", "Zn133": "O125 1.91, O117 2.10, F144 1.94, F138 1.95"}, "bader_charges_e": {"O127": -1.21, "Zn133": 1.39}, "gap_eV": {"r²SCAN+rVV10": 1.75, "HSE06-D3(BJ)": 3.03}, "band_edges_from_the_vacuum_eV": {"r²SCAN+rVV10": {"highest_filled": -7.96, "lowest_empty": -6.21}, "HSE06-D3(BJ)": {"highest_filled": -8.91, "lowest_empty": -5.89}}, "dipole_e_Å": -0.07}, {"state": "the first arriving gas", "is": "a molecule of HF", "lengths_Å": {"F145–H146": 0.92}, "stiff_vibrations_per_cm": [4055], "bonded_neighbours_Å": {"F145": "H146 0.92", "H146": "F145 0.92"}, "bader_charges_e": {"F145": -0.77, "H146": 0.77}, "homo_lumo_gap_eV": {"r²SCAN+rVV10": 9.72, "HSE06-D3(BJ)": 10.73}}, {"state": "the second arriving gas", "is": "a molecule of H₂O", "lengths_Å": {"O147–H148": 0.96}, "stiff_vibrations_per_cm": [1629, 3778, 3882], "bonded_neighbours_Å": {"O147": "H148 0.96, H149 0.96", "H148": "O147 0.96"}, "bader_charges_e": {"O147": -1.25, "H148": 0.62}, "homo_lumo_gap_eV": {"r²SCAN+rVV10": 7.19, "HSE06-D3(BJ)": 7.95}}, {"state": "the adsorbed complex", "is": "a minimum off the path, the lowest that was found with the gas whole, which may lie at another site", "energy_eV": -1.66, "lengths_Å": {"O147–H146": 1.47, "F145–H146": 0.99, "O147–H148": 1.05, "F145–Zn132": 2.16, "O147–Zn133": 2.21}, "stiff_vibrations_per_cm": [1578, 2264, 2760, 3787], "bonded_neighbours_Å": {"Zn132": "F140 1.93, F144 1.94, F122 2.16, F145 2.16, F108 2.32, O117 2.05", "Zn133": "O125 1.92, O117 2.16, O147 2.21, F144 1.96, F138 2.02", "F145": "H146 0.99, Zn132 2.16", "H146": "F145 0.99", "O147": "H149 0.96, H148 1.05, Zn133 2.21", "H148": "O147 1.05"}, "bader_charges_e": {"Zn132": 1.46, "Zn133": 1.4, "F145": -0.8, "H146": 0.77, "O147": -1.31, "H148": 0.67, "sum over the atoms from the gas": 0.01}, "gap_eV": {"r²SCAN+rVV10": 1.74, "HSE06-D3(BJ)": 3.02}, "dipole_e_Å": 0.18, "other_bonds_since_the_reactants": "Zn132–F145 and Zn133–O147 formed"}, {"state": "the path's start", "is": "a minimum", "energy_eV": -1.28, "lengths_Å": {"Zn133–F145": 2.01, "O147–H146": 1.33, "O127–H148": 1.6, "F145–H146": 1.05, "O147–H148": 1.01}, "other_bonds_since_the_reactants": "O117–Zn133 parted"}, {"state": "the saddle", "is": "a saddle", "energy_eV": -1.24, "lengths_Å": {"Zn133–F145": 1.97, "O147–H146": 1.23, "O127–H148": 1.51, "F145–H146": 1.12, "O147–H148": 1.04}, "angles_deg": {"H146–F145–Zn133": 111, "F145–H146–O147": 174, "H148–O147–H146": 119, "O147–H148–O127": 166}, "stiff_vibrations_per_cm": [1496, 1704, 2481, 3776], "bonded_neighbours_Å": {"O127": "Zn111 1.86, Zn113 1.92, Zn136 2.04", "Zn133": "F144 1.91, F145 1.97, F138 1.98, O125 1.94", "F145": "H146 1.12, Zn133 1.97", "H146": "F145 1.12, O147 1.23", "O147": "H149 0.97, H148 1.04, H146 1.23", "H148": "O147 1.04"}, "bader_charges_e": {"O127": -1.23, "Zn133": 1.43, "F145": -0.75, "H146": 0.72, "O147": -1.35, "H148": 0.69}, "gap_eV": {"r²SCAN+rVV10": 1.72, "HSE06-D3(BJ)": 3.0}, "dipole_e_Å": 0.27, "other_bonds_since_the_reactants": "O117–Zn133 parted"}, {"state": "the path's end", "is": "a minimum", "energy_eV": -1.44, "lengths_Å": {"Zn133–F145": 1.83, "O147–H146": 1.0, "O127–H148": 1.03, "F145–H146": 1.56, "O147–H148": 1.53}, "stiff_vibrations_per_cm": [1648, 2635, 3064, 3808], "bonded_neighbours_Å": {"O127": "H148 1.03, Zn111 1.90, Zn113 1.98, Zn136 2.17", "Zn133": "F145 1.83, F144 1.94, F138 2.12, O125 1.93", "F145": "Zn133 1.83", "H146": "O147 1.00", "O147": "H149 0.96, H146 1.00", "H148": "O127 1.03"}, "bader_charges_e": {"O127": -1.29, "Zn133": 1.41, "F145": -0.74, "H146": 0.7, "O147": -1.32, "H148": 0.69}, "gap_eV": {"r²SCAN+rVV10": 1.67, "HSE06-D3(BJ)": 2.95}, "dipole_e_Å": 0.06, "other_bonds_since_the_reactants": "Zn110–F138 and O125–Zn136 formed, and O117–Zn133 parted"}, {"state": "the surface after the step", "is": "a minimum", "lengths_Å": {"Zn133–F145": 1.95, "O127–H148": 0.97}, "stiff_vibrations_per_cm": [3705], "bonded_neighbours_Å": {"O127": "H148 0.97, Zn111 1.88, Zn113 1.91", "Zn133": "F144 1.89, F138 1.91, F145 1.95, O125 2.01", "F145": "Zn136 1.91, Zn133 1.95", "H148": "O127 0.97"}, "bader_charges_e": {"O127": -1.27, "Zn133": 1.44, "F145": -0.73, "H148": 0.67}, "gap_eV": {"r²SCAN+rVV10": 1.68, "HSE06-D3(BJ)": 2.96}, "band_edges_from_the_vacuum_eV": {"r²SCAN+rVV10": {"highest_filled": -7.63, "lowest_empty": -5.96}, "HSE06-D3(BJ)": {"highest_filled": -8.56, "lowest_empty": -5.6}}, "dipole_e_Å": 0.13, "other_bonds_since_the_reactants": "F107–Zn134, O125–Zn136 and Zn136–F145 formed, and F107–Zn131, F108–Zn132, O117–Zn133, O120–Zn136 and O127–Zn136 parted"}, {"state": "the leaving gas", "is": "a molecule of H₂O", "lengths_Å": {"O147–H146": 0.96}, "stiff_vibrations_per_cm": [1637, 3785, 3888], "bonded_neighbours_Å": {"H146": "O147 0.96", "O147": "H149 0.96, H146 0.96"}, "bader_charges_e": {"H146": 0.63, "O147": -1.25}, "homo_lumo_gap_eV": {"r²SCAN+rVV10": 7.19, "HSE06-D3(BJ)": 7.96}}]}, "structures": {"about": "Positions in Å of the reacting groups and the atoms that hold them, with the vacuum along +z. The minima and saddles are r²SCAN+rVV10's. The slab is periodic in its plane, so two bonded atoms may be printed a cell apart.", "the path's start": "Zn111 9.85 10.20 16.13; Zn113 12.83 10.43 16.20; O125 11.28 15.16 17.32; O127 11.34 9.63 17.10; Zn133 11.34 13.72 18.57; Zn136 11.52 7.72 17.54; F138 9.55 12.96 18.35; F144 13.25 13.59 18.80; F145 11.32 12.55 20.21; H146 11.78 11.67 19.89; O147 12.34 10.64 19.26; H148 11.80 10.25 18.50; H149 12.71 9.89 19.74", "the saddle": "Zn111 9.84 10.06 16.12; Zn113 12.78 10.39 16.23; O125 11.37 15.56 17.38; O127 11.33 9.49 17.10; Zn133 11.48 14.00 18.54; Zn136 11.49 7.50 17.54; F138 9.71 13.42 17.87; F144 13.35 13.69 18.78; F145 11.17 12.66 19.93; H146 11.62 11.67 19.64; O147 12.13 10.65 19.20; H148 11.67 10.15 18.41; H149 12.43 9.98 19.83", "the path's end": "Zn111 9.78 9.98 16.09; Zn113 12.84 10.41 16.23; O125 11.38 15.68 17.41; O127 11.32 9.48 17.09; Zn133 11.43 14.18 18.63; Zn136 11.49 7.38 17.60; F138 9.79 13.56 17.43; F144 13.32 13.78 18.77; F145 10.85 12.99 19.89; H146 11.50 11.62 19.51; O147 11.94 10.80 19.14; H148 11.39 9.96 17.99; H149 12.26 10.28 19.88"}, "notes_on_the_results": {"doubts": ["By the surface after the step, F107–Zn134 formed too. The equation doesn't show that, and the energies include it.", "By the path's start Zn133 has already moved by over 1 Å, with O117–Zn133 parted. No saddle was located for that, and one may lie higher.", "In the adsorbed complex, from which the barrier counts, the gas is bonded to Zn132 and not to the reacting site. It binds there by 1.66 eV in r²SCAN+rVV10, so much of that value may be its release, and not the reaction's own barrier."]}, "run_times": ["search for the step's paths with the learned potential PET-MAD and D3(BJ) (149 atoms): 3,305 s on 16 vCPUs (AMD EPYC).", "starts for a second search with the learned potential PET-MAD and D3(BJ) (149 atoms): 417 s on 8 vCPUs (AMD EPYC).", "searches for saddles and their ends with a learned potential, and not DFT (149 atoms): 152 s on one shared H100.", "single points on a second search's paths with the learned potential PET-MAD and D3(BJ) (149 atoms): 292 s on 4 vCPUs (AMD EPYC).", "r²SCAN+rVV10 relaxation in VASP, with the learned potential PET-MAD choosing the steps, 11 runs (144 to 149 atoms): 616 to 11,804 s each on 32 vCPUs (AMD EPYC, Intel Xeon).", "r²SCAN+rVV10 single point in VASP, after a rough start in RPBE, 13 runs (144 to 149 atoms): 644 to 1,827 s each on 32 vCPUs (AMD EPYC, Intel Xeon).", "r²SCAN+rVV10 relaxation of a molecule in VASP, with the learned potential PET-MAD choosing the steps, 3 runs (2 to 3 atoms): 79 to 127 s each on 8 vCPUs (AMD EPYC).", "r²SCAN+rVV10 single point of a molecule in VASP, after a rough start in RPBE, 3 runs (2 to 3 atoms): 91 to 97 s each on 8 vCPUs (AMD EPYC).", "r²SCAN+rVV10 search for saddles and their ends in VASP, with the learned potential PET-MAD choosing the steps (149 atoms): 21,334 s on 32 vCPUs (AMD EPYC).", "search for the lowest product with the learned potential PET-MAD and D3(BJ), 2 runs (146 to 149 atoms): 344 to 397 s each on 16 vCPUs (AMD EPYC).", "first guesses at the step's saddles with the learned potential PET-MAD and D3(BJ) (146 atoms): 307 s on 16 vCPUs (AMD EPYC).", "relaxations with a learned potential, and not DFT (146 atoms): 21 s on one shared H100.", "checks of the proposed structures with the learned potential PET-MAD and D3(BJ) (146 atoms): 29 s on 8 vCPUs (AMD EPYC).", "rev-vdW-DF2 single point in VASP, after a rough start in RPBE, 6 runs (144 to 149 atoms): 749 to 1,086 s each on 16 vCPUs (AMD EPYC, Intel Xeon).", "RPBE single point in VASP, after a rough start in RPBE, 6 runs (144 to 149 atoms): 519 to 1,452 s each on 16 vCPUs (AMD EPYC, Intel Xeon).", "HSE06-D3(BJ) single point in VASP, after a rough start in RPBE, 6 runs (144 to 149 atoms): 1,596 to 2,729 s each on 32 vCPUs (AMD EPYC, Intel Xeon).", "rev-vdW-DF2 single point of a molecule in VASP, after a rough start in RPBE, 3 runs (2 to 3 atoms): 34 to 38 s each on 8 vCPUs (AMD EPYC, Intel Xeon).", "RPBE single point of a molecule in VASP, after a rough start in RPBE, 3 runs (2 to 3 atoms): 19 to 21 s each on 8 vCPUs (AMD EPYC, Intel Xeon).", "HSE06-D3(BJ) single point of a molecule in VASP, after a rough start in RPBE, 3 runs (2 to 3 atoms): 25 to 30 s each on 8 vCPUs (AMD EPYC, Intel Xeon).", "r²SCAN+rVV10 force constants by finite differences in VASP, 5 runs (144 to 149 atoms): 17,559 to 22,309 s each on 32 vCPUs (AMD EPYC, Intel Xeon).", "r²SCAN+rVV10 force constants by finite differences in VASP, 3 runs (2 to 3 atoms): 263 to 425 s each on 8 vCPUs (AMD EPYC, Intel Xeon)."]}